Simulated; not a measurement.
{"formula": "C14H10Cl4", "space_group": "P2_1", "property": "relaxed structure and formation energy", "method": {"name": "r²SCAN+rVV10", "program": "dft", "known_error": "On molecular and organic crystals with hydrogen in our tests, none with a Hubbard U, it put 14 formation energies 0.1 eV per atom below their measured enthalpies, and made volumes 5% too small, on average. Its competing phases and elements may have used any of our builds. Put on one zero, their energies agreed within 0.13 meV per atom in nine of ten, but about one magnetic run in fifty ended in another state."}, "notes": ["A learned potential took the relaxation's first steps, and DFT finished it. No distortion of lower symmetry was looked for, except any that an order of spins or orbitals brings, so the crystal may be unstable against one.", "The hull is built from a list of measured and predicted phases of these elements, in the same method. Most of those were relaxed by a learned potential and then loosely by DFT, which in a few left the potential's cell as it was.", "The formation energy leaves out zero-point energy, which matters with so much hydrogen.", "The cohesive energy is relative to free atoms, and not to free molecules.", "An organic compound can lie far above the hull and still keep, since its bonds change only over high barriers.", "The groups are judged by their atoms' distances, and leave out bonds to metals.", "A label such as C1 counts that element's sites, in the structure's order.", "The formation energy is relative to graphite, H₂ molecules and Cl₂ molecules.", "Our list of phases has no other structure of this formula, so none was compared.", "In a crystal of molecules, the gap in r²SCAN+rVV10 was typically 35 to 45% narrower than by G₀W₀ in our tests."], "structure": {"cell": {"a": 6.086, "b": 11.929, "c": 9.336, "beta": 105.54}, "sites": [["C", "2a", 0.0103, 0, 0.0569], ["C", "2a", -0.0037, 0.6679, 0.2472], ["C", "2a", 0.0456, 0.0882, 0.2979], ["C", "2a", 0.0786, 0.9935, 0.9122], ["C", "2a", 0.08, 0.8737, 0.8554], ["C", "2a", 0.0781, 0.5685, 0.2023], ["C", "2a", 0.1166, 0.0748, 0.1692], ["C", "2a", 0.138, 0.5264, 0.6837], ["C", "2a", 0.1425, 0.743, 0.3401], ["C", "2a", 0.1732, 0.4385, 0.9207], ["C", "2a", 0.2478, 0.4516, 0.7939], ["C", "2a", 0.3095, 0.5435, 0.2568], ["C", "2a", 0.3729, 0.7176, 0.3882], ["C", "2a", 0.458, 0.6171, 0.35], ["H", "2a", 0.086, 0.333, 0.1734], ["H", "2a", 0.0788, 0.8217, 0.3703], ["H", "2a", 0.1307, 0.149, 0.3801], ["H", "2a", 0.1828, 0.1893, 0.7946], ["H", "2a", 0.196, 0.5379, 0.5845], ["H", "2a", 0.2528, 0.0247, 0.9318], ["H", "2a", 0.2606, 0.3786, 1.004], ["H", "2a", 0.3796, 0.4667, 0.2252], ["H", "2a", 0.3925, 0.4036, 0.7814], ["H", "2a", 0.3626, 0.097, 0.6101], ["Cl", "2a", 0.1746, 0.8727, 0.6898], ["Cl", "2a", 0.2631, 0.7866, 0.9924], ["Cl", "2a", 0.341, 0.1587, 0.1491], ["Cl", "2a", 0.4395, 0.3159, 0.5074]], "relaxed_in": "r²SCAN+rVV10", "before_relaxation": {"source": "a measured one from the Crystallography Open Database", "space_group": "P2_1", "cell": {"a": 6.135, "b": 12.071, "c": 9.452, "beta": 103.55}, "sites": [["C", "2a", 0.0012, 0, 0.0526], ["C", "2a", 0.0104, 0.6677, 0.2467], ["C", "2a", 0.0417, 0.0825, 0.2937], ["C", "2a", 0.0682, 0.9946, 0.9071], ["C", "2a", 0.0723, 0.8755, 0.8528], ["C", "2a", 0.0882, 0.5677, 0.204], ["C", "2a", 0.1088, 0.0715, 0.1633], ["C", "2a", 0.1391, 0.5216, 0.6854], ["C", "2a", 0.1541, 0.7404, 0.3379], ["C", "2a", 0.1801, 0.4394, 0.9214], ["C", "2a", 0.2497, 0.4503, 0.7924], ["C", "2a", 0.3141, 0.5405, 0.2582], ["C", "2a", 0.3778, 0.7123, 0.3864], ["C", "2a", 0.4588, 0.6116, 0.3492], ["H", "2a", 0.0821, 0.3436, 0.164], ["H", "2a", 0.0994, 0.8085, 0.3665], ["H", "2a", 0.1192, 0.1312, 0.3674], ["H", "2a", 0.1434, 0.1866, 0.7871], ["H", "2a", 0.1871, 0.5289, 0.5974], ["H", "2a", 0.2233, 0.0253, 0.9219], ["H", "2a", 0.2576, 0.3897, 0.9938], ["H", "2a", 0.369, 0.4719, 0.2317], ["H", "2a", 0.3737, 0.4085, 0.7777], ["H", "2a", 0.3884, 0.0919, 0.6141], ["Cl", "2a", 0.1607, 0.8732, 0.6858], ["Cl", "2a", 0.2595, 0.7928, 0.9835], ["Cl", "2a", 0.3331, 0.1537, 0.1406], ["Cl", "2a", 0.4371, 0.306, 0.5069]]}}, "values": {"formation_energy_eV_per_atom": -0.073, "energy_above_hull_meV_per_atom": 177, "cohesive_energy_eV_per_atom": 4.95, "band_gap_eV": 3.95, "gap_is_direct": true, "least_direct_gap_eV": 3.95, "density_g_per_cm3": 1.63, "volume_Å3_per_atom": 11.66, "magnetic_order": "none", "covalent_groups_of_non_metals_per_formula_unit": {"C14H10Cl4": 1}, "dimensions_of_bonding": 0, "is_polar": true, "nearest_neighbours_Å": {"C–H": 1.08, "C–C": 1.39, "C–Cl": 1.74}, "neighbours": {"C1 and C6": "3 C at 1.39 to 1.52 Å", "C2, C3, C8, C9, C10, C11, C12 and C14": "1 H at 1.08 to 1.09 Å and 2 C at 1.39 to 1.40 Å (C–C–C 119 to 122°)", "C4": "1 H at 1.09 Å and 3 C (2 at 1.52 and 1 at 1.53 Å)", "C5": "1 H at 1.09 Å, 1 C at 1.53 Å and 2 Cl at 1.79 Å", "C7 and C13": "2 C at 1.39 to 1.40 Å (121 to 122° apart) and 1 Cl at 1.74 Å", "H1, H2, H3, H4, H5, H6, H7, H8, H9 and H10": "1 C at 1.08 to 1.09 Å", "Cl1, Cl2, Cl3 and Cl4": "1 C at 1.74 to 1.79 Å"}, "lowest_mixture_of_other_formulas": [{"formula": "C", "share_of_atoms": 0.446}, {"formula": "HCl", "space_group": "Cmc2_1", "share_of_atoms": 0.286, "formation_energy_eV_per_atom": -0.632, "structure_is_from": "the Materials Project"}, {"formula": "CH4", "space_group": "I-43m", "share_of_atoms": 0.268, "formation_energy_eV_per_atom": -0.258, "structure_is_from": "the Materials Project"}], "energy_above_that_mixture_meV_per_atom": 177}, "measured": ["Measured at 100 K: a = 6.135 Å, b = 12.071 Å, c = 9.452 Å and β = 103.55° (Cantillana and Eriksson, Acta Crystallographica E, 2009; COD 2220709). The relaxed volume is 4.0% smaller. In the measured cell, the relaxed fractional coordinates put every atom but H within 0.13 Å of its measured place, and every H within 0.24 Å. A measured place of H is often rough, above all where it was found with X-rays, which hardly see H and put it too near the atom that it is bonded to."], "notes_on_the_results": {"notes": ["The strongest bonds, judged by their lengths, form separate C₁₄H₁₀Cl₄ groups, and the shortest contact between those is H–H at 2.32 Å. Between atoms other than H it is Cl–Cl at 3.40 Å.", "No moments survive from a start with parallel spins.", "The band gap is direct, at the zone-boundary point k = (0, 0, 0.5). The conduction bands are as low at the zone-boundary point k = (0.5, 0, −0.5), to within 0.01 eV. Here k is in the reciprocal axes of the conventional cell."]}, "run_times": {"relaxation_and_ground_state": ["The learned potential PET-MAD, first guess at the structure, which DFT may not use (56 atoms): 51 s on 4 vCPUs (AMD EPYC).", "r²SCAN+rVV10 single point (56 atoms, 12 k-points, spin-polarised): 21 s on 16 vCPUs (AMD EPYC).", "r²SCAN+rVV10 relaxation, 2 runs (56 atoms): 26 s (60 k-points, 2 steps) and 33 s (12 k-points, 11 steps) on 16 vCPUs (AMD EPYC).", "r²SCAN+rVV10 single point with band energies, 3 runs (56 atoms, 20 k-points): from 27 s (bands at 27 k-points) to 37 s (bands at 70 k-points) on 16 vCPUs (AMD EPYC), summing to 92 s.", "Together these used 49 vCPU-minutes."]}}